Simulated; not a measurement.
{"material": "amorphous Si₀.₉Ga₀.₁O₁.₄₂N₀.₃₅ on Ga₂AsSb", "family": "amorphous insulators on silicon, germanium and other cubic channels", "design": {"channel": "Ga2AsSb", "host": "Si", "guest": "Ga", "share": 0.1, "nitrogen": 0.2}, "what": "one cell of amorphous Si₀.₉Ga₀.₁O₁.₄₂N₀.₃₅", "formula": "Ga4N16O60Si39", "method": "Quenched from the melt with the learned potential PET-MAD, which also gave the vibrations, and relaxed with its cell in r²SCAN (our DFT code). The gap with vibrations is from one snapshot, so its difference from the gap at rest is noisy. A gap is at Γ. It passes over one filled level for every 20 anions, and up to as many empty ones that are spread over fewer than ten atoms. The optical permittivity is from r²SCAN in VASP.", "check_against_measurements": {"summary": "This method failed its check, against internal photoemission from one group on 12 channels and photoemission from seven groups on silicon. Between channels, a change in the insulator's conduction edge over the channel's valence edge was 0.68 eV off (root mean square), where 0.5 was allowed and predicting no change gives 0.70. A change of insulator was 0.69 eV off for electrons, against 0.64, and 0.87 for holes, against 0.92. Without silica, both were about twice as far off as predicting no change. Against internal photoemission, the conduction edges of insulators other than silica lay 0.5 eV too low on silicon, on average, and 0.5 eV too high on germanium. Barriers for holes were 0.7 eV too high on average, and Al₂O₃'s and HfO₂'s on silicon 0.9 to 2.3 eV too high. Nine of the alloy channels weren't compared, SiGe among them. The channel's gap, which the barrier for electrons subtracts, is unchecked, as are the density, the permittivity and the bonds.", "properties": {}}, "caveats": ["By our own rule, a cell is partly crystallised if its cations' strongest Bragg peak is over half a perfect crystal's. Glassy ones have 0.15 to 0.4 of it, and some lie between.", "The hybrid's gaps of these glasses can miss those of real films by about 2 eV either way. Silica's is 9.9 eV against a measured 8.9 (Afanas'ev and Stesmans, 2000)."], "quench_ps": 13.8, "partly_crystallised": false, "density_g_cm3": 2.531, "optical_permittivity_zz": 2.504, "gap_ev": {"r2scan": 4.365, "hse06": 5.352, "dielectric_dependent_pbe0": 7.535, "dielectric_dependent_pbe0_with_vibrations": 7.095}, "cations": {"Ga": {"anions_around": 3.75, "median_bond_angstrom": 1.851}, "Si": {"anions_around": 3.974, "median_bond_angstrom": 1.635}}, "largest_force_left_ev_angstrom": 0.042, "structure_from_learned_potential": {"lattice_angstrom": [[11.925, 0.0, 0.0], [0.0, 11.925, 0.0], [0.0, 0.0, 11.925]], "sites_fractional": [["O", 0.1384, 0.3161, 0.4499], ["Si", 0.39, 0.4922, 0.3732], ["Si", 0.0027, 0.8349, 0.6956], ["Ga", 0.8893, 0.2561, 0.9473], ["Si", 0.0571, 0.807, 0.9391], ["O", 0.0217, 0.7148, 0.0328], ["O", 0.8498, 0.6942, 0.1686], ["O", 0.3801, 0.9435, 0.9176], ["O", 0.8499, 0.1011, 0.889], ["Si", 0.7878, 0.701, 0.2887], ["N", 0.6487, 0.2051, 0.763], ["Si", 0.1183, 0.423, 0.5231], ["O", 0.0138, 0.4014, 0.6223], ["N", 0.845, 0.1729, 0.3307], ["Si", 0.2282, 0.4105, 0.1975], ["Si", 0.45, 0.6678, 0.7606], ["O", 0.5907, 0.9805, 0.3648], ["Si", 0.9104, 0.4449, 0.5213], ["N", 0.8028, 0.1339, 0.5807], ["Si", 0.0079, 0.6389, 0.3839], ["O", 0.387, 0.9689, 0.3654], ["N", 0.8304, 0.3344, 0.7075], ["N", 0.0147, 0.2969, 0.8506], ["O", 0.4606, 0.9538, 0.1146], ["O", 0.1313, 0.1693, 0.2974], ["N", 0.5396, 0.8133, 0.47], ["Si", 0.9006, 0.1759, 0.4724], ["O", 0.1947, 0.667, 0.6051], ["Si", 0.4887, 0.9536, 0.4558], ["N", 0.0239, 0.5158, 0.4603], ["O", 0.5386, 0.746, 0.6945], ["O", 0.1131, 0.8652, 0.6204], ["Si", 0.1268, 0.2107, 0.8411], ["O", 0.7253, 0.7417, 0.5761], ["O", 0.2128, 0.2166, 0.944], ["O", 0.1919, 0.8279, 0.9532], ["O", 0.2546, 0.5358, 0.1512], ["O", 0.3148, 0.8143, 0.2368], ["Si", 0.8039, 0.3111, 0.3414], ["Si", 0.8438, 0.7739, 0.5226], ["O", 0.3492, 0.4818, 0.9639], ["O", 0.1949, 0.2532, 0.73], ["Si", 0.393, 0.1582, 0.5168], ["Si", 0.2877, 0.572, 0.5844], ["Si", 0.9682, 0.6369, 0.1307], ["O", 0.0381, 0.7684, 0.8098], ["Ga", 0.9258, 0.1522, 0.2023], ["Si", 0.4253, 0.831, 0.1597], ["Si", 0.6773, 0.4871, 0.6006], ["O", 0.2987, 0.41, 0.3161], ["O", 0.0929, 0.3934, 0.2084], ["O", 0.3248, 0.5785, 0.455], ["O", 0.4054, 0.1454, 0.0188], ["Si", 0.6391, 0.2993, 0.8653], ["O", 0.3707, 0.3937, 0.7693], ["N", 0.0269, 0.1279, 0.4995], ["Si", 0.5578, 0.6347, 0.2228], ["Si", 0.1376, 0.1792, 0.4354], ["O", 0.3793, 0.2488, 0.6163], ["O", 0.8372, 0.9126, 0.5227], ["O", 0.9132, 0.4924, 0.8062], ["O", 0.5304, 0.5911, 0.0979], ["Si", 0.9616, 0.3732, 0.7483], ["Si", 0.1353, 0.0565, 0.2212], ["O", 0.7359, 0.8241, 0.3153], ["Si", 0.2806, 0.189, 0.0573], ["Si", 0.4366, 0.4524, 0.8696], ["N", 0.8742, 0.6919, 0.4032], ["O", 0.0748, 0.0853, 0.8375], ["O", 0.4515, 0.0375, 0.556], ["O", 0.4815, 0.4193, 0.4393], ["O", 0.9515, 0.5084, 0.0866], ["O", 0.5011, 0.5697, 0.8396], ["Si", 0.8186, 0.9957, 0.6318], ["O", 0.459, 0.5729, 0.2914], ["Si", 0.2802, 0.8901, 0.3446], ["Si", 0.3245, 0.8208, 0.9326], ["N", 0.5376, 0.7784, 0.2294], ["O", 0.2817, 0.303, 0.1301], ["O", 0.9834, 0.9222, 0.9472], ["O", 0.592, 0.5831, 0.5535], ["O", 0.3822, 0.757, 0.0457], ["Si", 0.2937, 0.3317, 0.6798], ["O", 0.5845, 0.0383, 0.9419], ["Si", 0.5929, 0.7229, 0.5704], ["Ga", 0.3793, 0.5761, 0.0766], ["O", 0.2693, 0.8301, 0.4658], ["Si", 0.573, 0.3203, 0.4476], ["N", 0.9276, 0.9551, 0.7243], ["Si", 0.7882, 0.4374, 0.8027], ["O", 0.7077, 0.9721, 0.7095], ["O", 0.36, 0.7428, 0.8288], ["N", 0.9335, 0.2667, 0.0955], ["O", 0.0863, 0.7379, 0.4298], ["Si", 0.6058, 0.8471, 0.3381], ["O", 0.0349, 0.6282, 0.2504], ["O", 0.3887, 0.5964, 0.6655], ["Si", 0.9569, 0.0173, 0.851], ["O", 0.5279, 0.3561, 0.9082], ["O", 0.2674, 0.1397, 0.4682], ["O", 0.1702, 0.9552, 0.3045], ["N", 0.6468, 0.3457, 0.572], ["Si", 0.7351, 0.2472, 0.6461], ["O", 0.6672, 0.3279, 0.3472], ["N", 0.2328, 0.4419, 0.605], ["Ga", 0.6804, 0.0621, 0.8264], ["O", 0.2265, 0.0818, 0.1228], ["O", 0.8662, 0.402, 0.2588], ["Si", 0.4611, 0.023, 0.996], ["O", 0.0121, 0.0329, 0.1719], ["O", 0.6848, 0.4999, 0.7402], ["O", 0.4965, 0.2075, 0.4398], ["Si", 0.1645, 0.777, 0.532], ["O", 0.8051, 0.5206, 0.5575], ["O", 0.6806, 0.6141, 0.2796], ["Si", 0.9637, 0.3921, 0.1598], ["N", 0.755, 0.3571, 0.9197], ["O", 0.9362, 0.7439, 0.6181], ["N", 0.8686, 0.3232, 0.4698]]}, "structure_after_r2scan": {"lattice_angstrom": [[11.974, -0.001, 0.013], [-0.001, 11.698, 0.134], [0.013, 0.134, 11.986]], "sites_fractional": [["O", 0.1367, 0.3146, 0.4528], ["Si", 0.3887, 0.4933, 0.3731], ["Si", 0.0037, 0.8328, 0.6954], ["Ga", 0.8891, 0.2565, 0.9504], ["Si", 0.0621, 0.8053, 0.9371], ["O", 0.0293, 0.7134, 0.0342], ["O", 0.8534, 0.6968, 0.1685], ["O", 0.3842, 0.9487, 0.9161], ["O", 0.8503, 0.0988, 0.8905], ["Si", 0.7895, 0.7042, 0.287], ["N", 0.6493, 0.204, 0.7658], ["Si", 0.1182, 0.4223, 0.5253], ["O", 0.0136, 0.3999, 0.6237], ["N", 0.8434, 0.1708, 0.3353], ["Si", 0.2272, 0.4115, 0.1988], ["Si", 0.4504, 0.6709, 0.7561], ["O", 0.5888, 0.9857, 0.3557], ["Si", 0.9105, 0.445, 0.5221], ["N", 0.8018, 0.1327, 0.5846], ["Si", 0.0085, 0.6429, 0.3838], ["O", 0.3864, 0.9711, 0.3592], ["N", 0.8294, 0.3353, 0.7075], ["N", 0.0132, 0.2979, 0.8523], ["O", 0.4558, 0.9579, 0.1151], ["O", 0.1302, 0.1674, 0.3002], ["N", 0.5423, 0.8139, 0.4625], ["Si", 0.8996, 0.1726, 0.4755], ["O", 0.1898, 0.665, 0.6025], ["Si", 0.4888, 0.9545, 0.448], ["N", 0.0242, 0.5179, 0.4623], ["O", 0.539, 0.7496, 0.6882], ["O", 0.1116, 0.8677, 0.618], ["Si", 0.125, 0.2112, 0.8438], ["O", 0.7255, 0.7405, 0.5744], ["O", 0.2076, 0.219, 0.9479], ["O", 0.1957, 0.8303, 0.9484], ["O", 0.2555, 0.5381, 0.1489], ["O", 0.3173, 0.8092, 0.2386], ["Si", 0.8031, 0.3113, 0.3438], ["Si", 0.8446, 0.7738, 0.5232], ["O", 0.35, 0.4841, 0.9615], ["O", 0.1947, 0.2509, 0.7329], ["Si", 0.3909, 0.1552, 0.5174], ["Si", 0.287, 0.5735, 0.5821], ["Si", 0.9711, 0.6378, 0.1324], ["O", 0.0425, 0.7653, 0.8094], ["Ga", 0.9215, 0.1474, 0.2074], ["Si", 0.4249, 0.8308, 0.1586], ["Si", 0.6776, 0.4874, 0.5997], ["O", 0.2975, 0.4107, 0.317], ["O", 0.0924, 0.3923, 0.2099], ["O", 0.3233, 0.5813, 0.4527], ["O", 0.4025, 0.1514, 0.0176], ["Si", 0.638, 0.296, 0.8688], ["O", 0.3718, 0.3908, 0.7695], ["N", 0.0248, 0.1217, 0.5007], ["Si", 0.5607, 0.6333, 0.2207], ["Si", 0.1356, 0.1755, 0.4376], ["O", 0.3778, 0.2428, 0.6185], ["O", 0.8368, 0.9144, 0.5253], ["O", 0.9102, 0.4952, 0.8044], ["O", 0.5328, 0.5876, 0.0979], ["Si", 0.9591, 0.3742, 0.7489], ["Si", 0.1335, 0.0551, 0.2235], ["O", 0.7371, 0.8298, 0.3077], ["Si", 0.2783, 0.1907, 0.0587], ["Si", 0.4365, 0.4513, 0.8684], ["N", 0.8749, 0.6957, 0.4021], ["O", 0.0744, 0.0835, 0.838], ["O", 0.45, 0.0308, 0.5523], ["O", 0.4789, 0.4197, 0.4422], ["O", 0.9529, 0.5092, 0.0873], ["O", 0.5018, 0.5695, 0.834], ["Si", 0.8171, 0.993, 0.6364], ["O", 0.4602, 0.5734, 0.2904], ["Si", 0.282, 0.8874, 0.3434], ["Si", 0.3281, 0.8237, 0.9303], ["N", 0.5405, 0.7797, 0.2238], ["O", 0.2814, 0.3042, 0.132], ["O", 0.984, 0.9182, 0.9475], ["O", 0.591, 0.5828, 0.5504], ["O", 0.383, 0.7576, 0.0448], ["Si", 0.2946, 0.3287, 0.6814], ["O", 0.5861, 0.0466, 0.9475], ["Si", 0.5935, 0.7241, 0.566], ["Ga", 0.3819, 0.5751, 0.0751], ["O", 0.272, 0.8296, 0.4672], ["Si", 0.5724, 0.3208, 0.4502], ["N", 0.9271, 0.9524, 0.7266], ["Si", 0.786, 0.4384, 0.8022], ["O", 0.7084, 0.9663, 0.7161], ["O", 0.3641, 0.7471, 0.8269], ["N", 0.9319, 0.2645, 0.0983], ["O", 0.086, 0.7442, 0.4275], ["Si", 0.6071, 0.8504, 0.3306], ["O", 0.0367, 0.6292, 0.2519], ["O", 0.3863, 0.6019, 0.6623], ["Si", 0.9564, 0.0155, 0.8512], ["O", 0.5275, 0.3543, 0.9096], ["O", 0.2658, 0.1364, 0.4697], ["O", 0.1698, 0.9495, 0.3047], ["N", 0.6463, 0.3448, 0.5728], ["Si", 0.7344, 0.246, 0.6488], ["O", 0.6669, 0.33, 0.3505], ["N", 0.2339, 0.4403, 0.6046], ["Ga", 0.6838, 0.0589, 0.8305], ["O", 0.2248, 0.081, 0.1255], ["O", 0.8661, 0.4022, 0.2589], ["Si", 0.4611, 0.0289, 0.9964], ["O", 0.0109, 0.0299, 0.176], ["O", 0.6842, 0.5018, 0.7377], ["O", 0.495, 0.2067, 0.4413], ["Si", 0.163, 0.7799, 0.5304], ["O", 0.8049, 0.5217, 0.5553], ["O", 0.6829, 0.615, 0.2791], ["Si", 0.9638, 0.3903, 0.1611], ["N", 0.7541, 0.3552, 0.9193], ["O", 0.9364, 0.7414, 0.6191], ["N", 0.8696, 0.3229, 0.4698]]}, "run_times": ["r²SCAN and HSE06 on the channel's crystal in our DFT code (8 atoms): 91 s on 16 vCPUs (AMD EPYC).", "melt, quench and vibrations of the glass with PET-MAD, 6 runs (119 atoms): 2,761 to 3,071 s each on 4 vCPUs (AMD EPYC).", "r²SCAN relaxation of the glass in our DFT code, 5 runs (119 atoms): 201 to 391 s each on 16 vCPUs (Intel Xeon).", "levels of the glass in our DFT code, once with HSE06 and twice with dielectric-dependent PBE0, 5 runs (119 atoms): 186 to 902 s each on 16 vCPUs (AMD EPYC, Intel Xeon).", "r²SCAN relaxation of the glass in our DFT code, with no result: 1,004 s on 16 vCPUs (Intel Xeon).", "melt and quench of the insulator on the channel with PET-MAD, 10 runs (265 atoms): 810 to 1,502 s each on 16 vCPUs (AMD EPYC, Intel Xeon).", "r²SCAN relaxation of the stack in our DFT code, 10 runs (265 atoms): 335 to 1,090 s each on 16 vCPUs (AMD EPYC, Intel Xeon)."]}